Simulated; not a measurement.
{"series": "A free film of polar orthorhombic (Pca2₁) HfO2 with (001) faces, 6 layers of cations thick, bare", "what_changes": "the strain", "about": "These values are gathered from the members' own records, and the series may have further members that aren't given here. A pair of members is compared in the methods that have both. The methods disagree on it if two put it in opposite orders, each by more than any stated margin, and it's otherwise too close to tell if one is within that margin. Signs are counted likewise. A percentage is null where the mean size is within the margin. Agreement between methods doesn't show that they're right.", "quantities": [{"quantity": "the film's energy over the compound's usual crystal, in meV per cation", "methods_and_checks": ["Single points, in VASP unless another code is named, on r²SCAN+rVV10 structures that the learned potential PET-MAD searched, at 0 K with static nuclei. One-shot HSE06 is HSE06's energy and levels on r²SCAN+rVV10's orbitals, without self-consistency. r²SCAN+rVV10's bare surface energies, as means over Wulff shapes, against 17 measured on oxides, nearly all by calorimetry on powders: 28% off on average (our mark is 25%), and 7 are too large in size; the changes between them are 79% off (mark 50%), and 37 of 49 go the right way. This missed our marks. The measurements disagree too: monoclinic ZrO2 has 3.45 J/m² by its heat of solution (Radha et al., 2009), and 1.93 by that of adsorbing water (Drazin and Castro, 2015). r²SCAN+rVV10's shifts of the outer atoms, against 18 from diffraction on TiO2, Al2O3, MgO and ZnO: 64% off on average (our mark is 40%), and 12 are too large in size; 16 of 18 have the right sign. This missed our marks. A search with twice the effort, from another seed, found a lower form, by over 0.02 J/m², in 0 of 40 bare films that keep their phase. The largest gain was 0.00 J/m², or 0% of their mean surface energy. The records give the forms so found, but a film with no such start may have missed as much."], "members": [{"member": "at -3% biaxial strain", "note": "It has left its phase, as it was cut.", "r²SCAN+rVV10": 595.3, "r²SCAN": 536.1, "PBEsol": 511.8, "LDA": 556.6, "one-shot HSE06": 487.4, "HSE06": 485.5}, {"member": "at -1.5% biaxial strain", "note": "It has left its phase, as it was cut.", "r²SCAN+rVV10": 564.3, "r²SCAN": 498.6, "PBEsol": 479.3, "LDA": 541.1, "one-shot HSE06": 453.7, "HSE06": 452.2}, {"member": "at its crystal's own lattice", "note": "It has left its phase, as it was cut, and its middle fits the monoclinic (P2₁/c) crystal.", "r²SCAN+rVV10": 560.1, "r²SCAN": 489.5, "PBEsol": 468.2, "LDA": 542.2, "one-shot HSE06": 448.7, "HSE06": 447.5}, {"member": "at +1.5% biaxial strain", "note": "It has left its phase, as it was cut, and its middle fits the monoclinic (P2₁/c) crystal.", "r²SCAN+rVV10": 600.7, "r²SCAN": 524.0, "PBEsol": 504.4, "LDA": 596.8, "one-shot HSE06": 486.3, "HSE06": 485.2}, {"member": "at +3% biaxial strain", "note": "It has left its phase, as it was cut, and its middle fits the monoclinic (P2₁/c) crystal.", "r²SCAN+rVV10": 637.7, "r²SCAN": 564.6, "PBEsol": 526.1, "LDA": 603.7, "one-shot HSE06": 528.8, "HSE06": 527.6}, {"member": "with its lattice free", "note": "It has left its phase, as it was cut. DFT relaxed no start in that phase.", "r²SCAN+rVV10": 498.9, "r²SCAN": 430.8, "PBEsol": 413.8, "LDA": 482.0, "one-shot HSE06": 384.6, "HSE06": 383.4}], "agreement": {"margin": 3.0, "all methods": {"on_each_member's_sign": {"agree": 6, "disagree": 0}, "on_each_pair's_order": {"agree": 13, "disagree": 1, "too_close_to_tell": 1}}, "r²SCAN against r²SCAN+rVV10": {"on_each_member's_sign": {"agree": 6, "disagree": 0}, "on_each_pair's_order": {"agree": 14, "disagree": 1}, "mean_difference": -68.9, "mean_absolute_difference_as_percent_of_the_mean_size": 12.0, "mean_absolute_difference_in_changes_between_members_as_percent_of_their_mean_size": 13.2}, "PBEsol against r²SCAN+rVV10": {"on_each_member's_sign": {"agree": 6, "disagree": 0}, "on_each_pair's_order": {"agree": 14, "disagree": 1}, "mean_difference": -92.2, "mean_absolute_difference_as_percent_of_the_mean_size": 16.0, "mean_absolute_difference_in_changes_between_members_as_percent_of_their_mean_size": 21.4}, "LDA against r²SCAN+rVV10": {"on_each_member's_sign": {"agree": 6, "disagree": 0}, "on_each_pair's_order": {"agree": 14, "disagree": 0, "too_close_to_tell": 1}, "mean_difference": -22.4, "mean_absolute_difference_as_percent_of_the_mean_size": 3.9, "mean_absolute_difference_in_changes_between_members_as_percent_of_their_mean_size": 27.2}, "one-shot HSE06 against r²SCAN+rVV10": {"on_each_member's_sign": {"agree": 6, "disagree": 0}, "on_each_pair's_order": {"agree": 14, "disagree": 0, "too_close_to_tell": 1}, "mean_difference": -111.0, "mean_absolute_difference_as_percent_of_the_mean_size": 19.3, "mean_absolute_difference_in_changes_between_members_as_percent_of_their_mean_size": 5.8}, "HSE06 against r²SCAN+rVV10": {"on_each_member's_sign": {"agree": 6, "disagree": 0}, "on_each_pair's_order": {"agree": 14, "disagree": 0, "too_close_to_tell": 1}, "mean_difference": -113.0, "mean_absolute_difference_as_percent_of_the_mean_size": 19.5, "mean_absolute_difference_in_changes_between_members_as_percent_of_their_mean_size": 5.3}}}, {"quantity": "the film's gap, in eV", "methods_and_checks": ["Single points, in VASP unless another code is named, on r²SCAN+rVV10 structures that the learned potential PET-MAD searched, at 0 K with static nuclei. One-shot HSE06 is HSE06's energy and levels on r²SCAN+rVV10's orbitals, without self-consistency. The crystals' ionisation energies in HSE06, one-shot or self-consistent, against 9 from photoemission on oxides and GaN: 7% off on average (our mark is 10%), and 3 are too large in size; the changes between them are 71% off (mark 50%), and 24 of 27 go the right way. This missed our marks. A search with twice the effort, from another seed, found a lower form, by over 0.02 J/m², in 0 of 40 bare films that keep their phase. The largest gain was 0.00 J/m², or 0% of their mean surface energy. The records give the forms so found, but a film with no such start may have missed as much. One-shot gaps are wider than self-consistent ones by 10% in TiO2, 32% in CeO2, and within 5% of them in our other compounds that had both."], "members": [{"member": "at -3% biaxial strain", "note": "It has left its phase, as it was cut.", "r²SCAN+rVV10": 4.35, "one-shot HSE06": 5.58, "HSE06": 5.46}, {"member": "at -1.5% biaxial strain", "note": "It has left its phase, as it was cut.", "r²SCAN+rVV10": 4.22, "one-shot HSE06": 5.44, "HSE06": 5.32}, {"member": "at its crystal's own lattice", "note": "It has left its phase, as it was cut, and its middle fits the monoclinic (P2₁/c) crystal.", "r²SCAN+rVV10": 4.22, "one-shot HSE06": 5.43, "HSE06": 5.3}, {"member": "at +1.5% biaxial strain", "note": "It has left its phase, as it was cut, and its middle fits the monoclinic (P2₁/c) crystal.", "r²SCAN+rVV10": 4.19, "one-shot HSE06": 5.4, "HSE06": 5.26}, {"member": "at +3% biaxial strain", "note": "It has left its phase, as it was cut, and its middle fits the monoclinic (P2₁/c) crystal.", "r²SCAN+rVV10": 4.15, "one-shot HSE06": 5.34, "HSE06": 5.2}, {"member": "with its lattice free", "note": "It has left its phase, as it was cut. DFT relaxed no start in that phase.", "r²SCAN+rVV10": 4.6, "one-shot HSE06": 5.85, "HSE06": 5.73}], "agreement": {"margin": 0.05, "all methods": {"on_each_member's_sign": {"agree": 6, "disagree": 0}, "on_each_pair's_order": {"agree": 11, "disagree": 0, "too_close_to_tell": 4}}, "one-shot HSE06 against r²SCAN+rVV10": {"on_each_member's_sign": {"agree": 6, "disagree": 0}, "on_each_pair's_order": {"agree": 11, "disagree": 0, "too_close_to_tell": 4}, "mean_difference": 1.22, "mean_absolute_difference_as_percent_of_the_mean_size": 28.4, "mean_absolute_difference_in_changes_between_members_as_percent_of_their_mean_size": 13.6}, "HSE06 against r²SCAN+rVV10": {"on_each_member's_sign": {"agree": 6, "disagree": 0}, "on_each_pair's_order": {"agree": 11, "disagree": 0, "too_close_to_tell": 4}, "mean_difference": 1.09, "mean_absolute_difference_as_percent_of_the_mean_size": 25.4, "mean_absolute_difference_in_changes_between_members_as_percent_of_their_mean_size": 19.8}}}, {"quantity": "the vacuum's level beside the polarisation's negative face, over that beside its positive one, in eV", "methods_and_checks": ["Single points, in VASP unless another code is named, on r²SCAN+rVV10 structures that the learned potential PET-MAD searched, at 0 K with static nuclei. One-shot HSE06 is HSE06's energy and levels on r²SCAN+rVV10's orbitals, without self-consistency. It hasn't been checked against measurements. A search with twice the effort, from another seed, found a lower form, by over 0.02 J/m², in 0 of 40 bare films that keep their phase. The largest gain was 0.00 J/m², or 0% of their mean surface energy. The records give the forms so found, but a film with no such start may have missed as much."], "members": [{"member": "at -3% biaxial strain", "note": "It has left its phase, as it was cut.", "r²SCAN+rVV10": 0.01, "r²SCAN": 0.01, "PBEsol": 0.01, "LDA": 0.01}, {"member": "at -1.5% biaxial strain", "note": "It has left its phase, as it was cut.", "r²SCAN+rVV10": 0.0, "r²SCAN": 0.0, "PBEsol": 0.0, "LDA": 0.0}, {"member": "at its crystal's own lattice", "note": "It has left its phase, as it was cut, and its middle fits the monoclinic (P2₁/c) crystal.", "r²SCAN+rVV10": 0.0, "r²SCAN": 0.0, "PBEsol": 0.0, "LDA": 0.0}, {"member": "at +1.5% biaxial strain", "note": "It has left its phase, as it was cut, and its middle fits the monoclinic (P2₁/c) crystal.", "r²SCAN+rVV10": 0.0, "r²SCAN": 0.0, "PBEsol": 0.0, "LDA": 0.0}, {"member": "at +3% biaxial strain", "note": "It has left its phase, as it was cut, and its middle fits the monoclinic (P2₁/c) crystal.", "r²SCAN+rVV10": 0.0, "r²SCAN": 0.0, "PBEsol": 0.0, "LDA": 0.0}, {"member": "with its lattice free", "note": "It has left its phase, as it was cut. DFT relaxed no start in that phase.", "r²SCAN+rVV10": 0.0, "r²SCAN": 0.0, "PBEsol": 0.0, "LDA": 0.0}], "agreement": {"margin": 0.05, "all methods": {"on_each_member's_sign": {"agree": 0, "disagree": 0, "too_close_to_tell": 6}, "on_each_pair's_order": {"agree": 0, "disagree": 0, "too_close_to_tell": 15}}, "r²SCAN against r²SCAN+rVV10": {"on_each_member's_sign": {"agree": 0, "disagree": 0, "too_close_to_tell": 6}, "on_each_pair's_order": {"agree": 0, "disagree": 0, "too_close_to_tell": 15}, "mean_difference": 0.0, "mean_absolute_difference_as_percent_of_the_mean_size": null, "mean_absolute_difference_in_changes_between_members_as_percent_of_their_mean_size": null}, "PBEsol against r²SCAN+rVV10": {"on_each_member's_sign": {"agree": 0, "disagree": 0, "too_close_to_tell": 6}, "on_each_pair's_order": {"agree": 0, "disagree": 0, "too_close_to_tell": 15}, "mean_difference": 0.0, "mean_absolute_difference_as_percent_of_the_mean_size": null, "mean_absolute_difference_in_changes_between_members_as_percent_of_their_mean_size": null}, "LDA against r²SCAN+rVV10": {"on_each_member's_sign": {"agree": 0, "disagree": 0, "too_close_to_tell": 6}, "on_each_pair's_order": {"agree": 0, "disagree": 0, "too_close_to_tell": 15}, "mean_difference": 0.0, "mean_absolute_difference_as_percent_of_the_mean_size": null, "mean_absolute_difference_in_changes_between_members_as_percent_of_their_mean_size": null}}}]}